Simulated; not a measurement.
{"about": "The threshold displacement energy is the least kinetic energy that one atom of a crystal has to be given for a defect to be left behind. It decides which ions and electrons damage the crystal in plasma etching, ion implantation and electron microscopy, and it depends strongly on the direction of the kick.", "case": "Si, bonded to 3 N and 1 O, in Si2N2O (sinoite structure), kicked in one direction (about 3° off [−1 0 0], 15° from pointing at a bonded neighbour)", "series": ["Displacing Si, bonded to 3 N and 1 O, in Si2N2O (sinoite structure), as the kick's direction (indexed in axes of about 8.9, 5.5 and 4.8 Å) changes", "Displacing an atom A, bonded to 3 X and 1 Z, in crystals A2X2Z of the sinoite structure, with the kick's direction fixed (about 3° off [−1 0 0], 15° from pointing at a bonded neighbour), as the crystal changes"], "method": "Born–Oppenheimer molecular dynamics in r²SCAN, in VASP (plane waves to 400 eV, the PAW files Si_GW, N_GW_new, O_GW_new, the Γ point alone, no spin, and Gaussian smearing of 0.1 eV), in a cell of 200 atoms at the lattice constants of r²SCAN. One atom of the relaxed crystal is given the kick, and our own velocity Verlet integrator moves the atoms on VASP's forces. Friction on the half of the atoms that lie farthest from the kick stands in for the rest of the crystal. A trajectory ends once every atom is back on a site of its own element, though not necessarily its first one, or once the damage has stopped changing. What is left is then relaxed, and counts as damage if an atom is still out of place and the cell lies over 0.5 eV above the perfect one. The kick is raised in strides of 20%, or more while no atom gets far, and the first stride that leaves damage is halved. Where an atom first went over 1.8 bonds and came back, at under two thirds of the threshold, the kicks 9.5% on either side are tried too.", "limits": "The nuclei are classical and start at rest, with no thermal or zero-point motion, which would blur the threshold. The electrons stay in their lowest state without spin, so excited states and doping play no part. The cell as a whole is neutral, though a vacancy and an interstitial in it can take opposite charges. Damage counts as lasting if it's still there at the end, however small the barrier to its healing, so much of it may not survive at room temperature. A stronger kick doesn't always leave more damage, and a narrow window of damage can be missed between the kicks that were tried, or below them.", "tests_of_the_method": "The cell's size, the friction and the rules for ending a trajectory were tested without DFT, on 180 thresholds in eight classical models of Si, diamond, SiC, GaN, CdTe, quartz and MgO, against longer runs in cells of about 4,000 atoms with no friction, and with the damage relaxed in both. Of the thresholds for any damage, 60% were the same and 86% within 20%, but 8% differed by over a factor of 1.5, and those for a vacancy and an interstitial did about as well. In the same models a search in steps of 9.5% found a lower window of damage in a tenth of the cases, a median 30% lower. The PAW files' errors at short range are from two free atoms' energy in r²SCAN, in VASP at 400 eV, less that with all electrons, in PySCF. Of 24 relaxed vacancy–interstitial pairs that were drawn at random (in Al2O3, AlN, GaAs, Ge, MgO, Si3N4, SiC, SiGe, SiO2), and run for 0.5 ps at about 250 K, 24 lasted. ", "lab_check": "In oxides this method missed its check against measurements. It sets r²SCAN's least threshold for a vacancy and an interstitial, over 10 to 16 directions, against one study's least threshold for each atom, as measured by irradiation with electrons: Al in Al2O3, 16.4 against 18 eV (−9%, Radiation Effects 74, 181 (1983)); O in Al2O3, 21.6 against 76 eV (−72%, Radiation Effects 74, 181 (1983)); O in MgO, 19.7 against 49 eV (−60%, J. Chem. Phys. 90, 807 (1989)). Other measurements for O in Al2O3 run from 40 to 90 eV. The median error is 60%, against a pass mark of 25%. Of the 3 pairs whose measured values differ by a factor of 1.5 or more, 3 are in the right order, against a mark of 80%, and the error in their log ratios is 81% of those ratios' size, against a mark of 50%. That is 3 of the 6 atoms that were planned, and the rest were left out for their cost and their little use in chips. Our damage may be among any element and has to last only a picosecond or less, whereas a measurement is put down to one element, and sees only defects that last far longer. The cause of the miss isn't known. These lowest pairs were each run for 0.5 ps at about 280 K and at 890 K. That of O in Al2O3 healed in one of its two runs, but the next lowest, at 23.7 eV, lasted, as did the other two.", "crystal_in_r²SCAN": {"name": "Si2N2O (sinoite structure)", "axes_in_which_directions_are_indexed_Å": {"a": [8.882, 0.0, 0.0], "b": [0.0, 5.493, 0.0], "c": [0.0, 0.0, 4.853]}, "volume_per_atom_Å³": 11.84, "masses_Da": {"Si": 28.08, "N": 14.01, "O": 16.0}, "shortest_distance_between_the_supercell's_images_Å": 14.3, "the_struck_atom's_bonds_Å": {"O": [1.63], "N": [1.72, 1.72, 1.73]}, "the_struck_atom's_Bader_charge": 3.12, "mean_Bader_charges": {"Si": 3.12, "N": -2.3, "O": -1.63}}, "direction": {"name": "about 3° off [−1 0 0], 15° from pointing at a bonded neighbour", "unit_vector": [-0.999, -0.044, 0.029], "atoms_near_its_line": [{"element": "O", "ahead_Å": 1.57, "aside_Å": 0.41}, {"element": "Si", "ahead_Å": 3.13, "aside_Å": 0.16}, {"element": "N", "ahead_Å": 3.54, "aside_Å": 1.6}, {"element": "N", "ahead_Å": 4.1, "aside_Å": 1.37}]}, "threshold_displacement_energy_in_r²SCAN": {"for_any_lasting_damage": {"eV": 26.0, "between_eV": [24.8, 27.1]}, "for_a_vacancy_and_an_interstitial": {"eV": 26.0, "between_eV": [24.8, 27.1]}, "about": "Each is the middle of the two kicks that it lies between. The second needs an empty site: one that is left over when as many sites as possible are each given an atom of their own, within 0.8 of their shortest bond, or 0.65 for an atom of another element that has a nearer site. In this open network, an atom with up to four neighbours also fills its first site while it keeps half of them, and has no bond to its own element. And a left-over site with up to four neighbours counts as empty only if the changes in all the atoms' coordination numbers, taken without sign and with 2 more for each bond between anions, add up to more than its own number of neighbours. Otherwise the network is taken to have only switched bonds. The second is usually sought up to three times the first, or 153 eV. The first also counts switched bonds and swapped atoms, if they cost over 0.5 eV. Either counts damage among any of the crystal's elements, and not only the struck one."}, "kicks_tried_in_r²SCAN": [{"kick_eV": 11.9, "outcome": "no damage: the crystal healed", "farthest_move_of_the_struck_atom_Å": 0.64, "most_kinetic_energy_of_another_atom_eV": 5.2, "fs": 75, "steps": 35, "drift_in_energy_as_percent_of_the_kick": 2.1}, {"kick_eV": 17.2, "outcome": "no damage: the crystal healed", "farthest_move_of_the_struck_atom_Å": 0.79, "most_kinetic_energy_of_another_atom_eV": 8.0, "fs": 105, "steps": 58, "drift_in_energy_as_percent_of_the_kick": 1.4}, {"kick_eV": 20.6, "outcome": "no damage: the crystal healed", "farthest_move_of_the_struck_atom_Å": 1.14, "most_kinetic_energy_of_another_atom_eV": 9.7, "fs": 312, "steps": 112, "drift_in_energy_as_percent_of_the_kick": 1.6}, {"kick_eV": 24.8, "outcome": "no damage: the crystal healed", "farthest_move_of_the_struck_atom_Å": 1.18, "most_kinetic_energy_of_another_atom_eV": 12.1, "fs": 255, "steps": 104, "drift_in_energy_as_percent_of_the_kick": 0.9}, {"kick_eV": 27.1, "outcome": "damage (empty sites: 1 O; atoms between sites or sharing one: 1 O)", "farthest_move_of_the_struck_atom_Å": 1.16, "most_kinetic_energy_of_another_atom_eV": 13.4, "stored_energy_eV": 8.58, "fs": 291, "steps": 115, "drift_in_energy_as_percent_of_the_kick": -0.2}, {"kick_eV": 29.7, "outcome": "damage (empty sites: 1 O; atoms between sites or sharing one: 1 N and 1 O)", "farthest_move_of_the_struck_atom_Å": 1.29, "most_kinetic_energy_of_another_atom_eV": 14.7, "stored_energy_eV": 7.48, "fs": 383, "steps": 153, "drift_in_energy_as_percent_of_the_kick": 0.6}], "course_of_the_weakest_damaging_kick_in_r²SCAN": {"kick_eV": 27.1, "columns": ["fs", "the struck atom's distance from its site, Å", "its kinetic energy, eV", "the cell's potential energy, eV"], "rows": [[3.3, 0.43, 19.71, 6.71], [4.98, 0.6, 10.67, 11.71], [7.77, 0.77, 3.61, 9.22], [11.31, 0.89, 2.15, 10.7], [16.22, 0.99, 1.3, 11.94], [24.4, 1.1, 0.64, 15.19], [36.25, 1.16, 0.15, 19.5], [55.55, 1.03, 0.25, 20.64], [82.85, 0.4, 1.8, 18.88], [124.16, 0.62, 1.31, 15.91], [185.35, 1.01, 0.08, 15.74], [276.58, 0.24, 0.06, 14.01]], "highest_potential_energy": {"eV": 21.45, "as_percent_of_the_kick": 79, "fs": 47.1, "the_struck_atom's_distance_from_its_site_Å": 1.12}, "most_kinetic_energy_of_another_atom": {"element": "O", "eV": 13.37, "fs": 7.8}, "closest_approaches_Å": {"N–N": 2.44, "N–O": 1.68, "N–Si": 1.5, "O–O": 2.33, "O–Si": 1.17, "Si–Si": 2.4}, "error_of_the_PAW_files_for_two_free_atoms_that_close_as_percent_of_the_kick": {"N–Si": 0.1, "O–Si": -0.4}}, "what_it_leaves_in_r²SCAN": {"kick_eV": 27.1, "the_struck_atom_ends": "on its own site, 0.5 Å from its start", "empty_sites": [{"element": "O", "from_the_struck_atom's_site_Å": 1.63}], "atoms_out_of_place": 1, "those_atoms": [{"atom": "another O (number 98)", "moved_Å": 2.48, "nearest_site": "N", "from_that_site_Å": 1.93, "from_the_nearest_empty_site_or_its_periodic_image_Å": 2.48, "neighbours_Å": [["Si", 1.74], ["Si", 1.75]]}], "atoms_that_took_a_like_atom's_site": 0, "stored_energy_eV": 8.58, "stored_as_percent_of_the_kick": 32}, "energies_by_method": {"about": "Single points in VASP, without spin, on the r²SCAN structures from the kick of 27.1 eV, each less the perfect cell's energy in the same method. They show how far the methods agree on the energies behind the threshold, and aren't thresholds themselves.", "potential_energy_of_its_highest_frame": {"r²SCAN": {"eV": 21.45}, "PBEsol": {"eV": 19.85, "percent_over_r²SCAN": -7.5}, "RPBE": {"eV": 20.23, "percent_over_r²SCAN": -5.7}, "HSE06": {"eV": 22.03, "percent_over_r²SCAN": 2.7}, "with_other_settings": {"r²SCAN on four k-points": {"eV": 21.45, "percent_over_r²SCAN": 0.0}}, "the_methods_agree_on_its_sign": true}, "energy_stored_in_the_relaxed_damage": {"r²SCAN": {"eV": 8.58}, "PBEsol": {"eV": 8.06, "percent_over_r²SCAN": -6.0}, "RPBE": {"eV": 8.22, "percent_over_r²SCAN": -4.1}, "HSE06": {"eV": 8.66, "percent_over_r²SCAN": 1.0}, "with_other_settings": {"r²SCAN on four k-points": {"eV": 8.58, "percent_over_r²SCAN": 0.0}}, "the_methods_agree_on_its_sign": true}, "spin": "In r²SCAN, a start from parallel moments on the atoms around the damage finds no lower state with spin."}, "projectiles_from_r²SCAN's_threshold_for_any_damage": {"about": "The least energy with which each could hand a free atom of this element 26.0 eV, in one head-on collision. These aren't a real ion's thresholds: it loses energy on its way in and pushes on several atoms at once, but in a compound can hand on more by way of another element's atom.", "ions_eV": {"H": 194.0, "He": 59.5, "B": 32.4, "F": 27.0, "Ar": 26.8, "As": 32.8, "Xe": 44.8}, "electron_keV": 264.0}, "structures": {"about": "Lengths are in Å, positions are Cartesian, and atoms are counted from 0.", "primitive_cell": {"symbols": ["Si", "Si", "Si", "Si", "N", "N", "N", "N", "O", "O"], "cell": [[4.4412, -2.7465, 0.0], [4.4412, 2.7465, 0.0], [0.0, 0.0, 4.8528]], "positions": [[1.5688, -0.8306, 0.0012], [7.3137, 0.8306, 2.4276], [7.3137, -0.8306, 0.0012], [1.5688, 0.8306, 2.4276], [1.9322, -0.6825, 1.6759], [6.9502, 0.6825, 4.1023], [6.9502, -0.6825, 1.6759], [1.9322, 0.6825, 4.1023], [4.4412, 1.5741, 4.5989], [4.4412, -1.5741, 2.1725]]}, "struck_atom_of_the_primitive_cell": 0, "supercell_in_primitive_vectors": [[2, 0, 2], [-2, -1, 1], [2, -2, -2]], "struck_atom_of_the_supercell": {"number": 0, "starts_at": [-7.313, -0.829, 4.854]}, "supercell_after_the_kick_of_27.1_eV": {"symbols": ["Si", "Si", "Si", "Si", "N", "N", "N", "N", "O", "O", "Si", "Si", "Si", "Si", "N", "N", "N", "N", "O", "O", "Si", "Si", "Si", "Si", "N", "N", "N", "N", "O", "O", "Si", "Si", "Si", "Si", "N", "N", "N", "N", "O", "O", "Si", "Si", "Si", "Si", "N", "N", "N", "N", "O", "O", "Si", "Si", "Si", "Si", "N", "N", "N", "N", "O", "O", "Si", "Si", "Si", "Si", "N", "N", "N", "N", "O", "O", "Si", "Si", "Si", "Si", "N", "N", "N", "N", "O", "O", "Si", "Si", "Si", "Si", "N", "N", "N", "N", "O", "O", "Si", "Si", "Si", "Si", "N", "N", "N", "N", "O", "O", "Si", "Si", "Si", "Si", "N", "N", "N", "N", "O", "O", "Si", "Si", "Si", "Si", "N", "N", "N", "N", "O", "O", "Si", "Si", "Si", "Si", "N", "N", "N", "N", "O", "O", "Si", "Si", "Si", "Si", "N", "N", "N", "N", "O", "O", "Si", "Si", "Si", "Si", "N", "N", "N", "N", "O", "O", "Si", "Si", "Si", "Si", "N", "N", "N", "N", "O", "O", "Si", "Si", "Si", "Si", "N", "N", "N", "N", "O", "O", "Si", "Si", "Si", "Si", "N", "N", "N", "N", "O", "O", "Si", "Si", "Si", "Si", "N", "N", "N", "N", "O", "O", "Si", "Si", "Si", "Si", "N", "N", "N", "N", "O", "O"], "cell": [[8.8825, -5.4931, 9.7056], [-13.3237, 2.7465, 4.8528], [0.0, -10.9861, -9.7056]], "positions": [[-6.82, -0.75, 4.89], [-1.55, 0.84, 7.27], [-1.56, -0.82, 4.85], [-7.32, 0.85, 7.29], [-6.89, -0.69, 6.54], [-1.92, 0.69, 8.95], [-1.94, -0.68, 6.52], [-6.96, 0.67, 8.95], [-4.44, 1.52, 9.43], [-4.44, -1.6, 7.01], [-7.31, -6.34, 0.0], [-1.61, -4.67, 2.44], [-1.59, -6.35, 0.01], [-7.27, -4.72, 2.38], [-6.85, -6.21, 1.65], [-1.96, -4.82, 4.11], [-1.97, -6.16, 1.68], [-6.96, -4.83, 4.08], [-4.44, -3.89, 4.6], [-4.42, -7.1, 2.21], [-2.84, -3.6, -0.02], [2.85, -1.89, 2.46], [2.17, -3.49, 0.07], [-2.87, -1.91, 2.43], [-2.53, -3.43, 1.67], [2.51, -2.04, 4.12], [2.41, -3.41, 1.72], [-2.5, -2.06, 4.1], [0.01, -1.15, 4.6], [-0.04, -4.3, 2.24], [-2.86, -3.57, 4.86], [2.87, -1.88, 7.29], [2.87, -3.55, 4.88], [-2.85, -1.91, 7.28], [-2.5, -3.42, 6.53], [2.51, -2.04, 8.97], [2.52, -3.41, 6.55], [-2.52, -2.05, 8.96], [-0.01, -1.2, 9.43], [0.0, -4.34, 6.99], [-2.87, -3.58, 9.7], [2.85, -1.9, 12.11], [2.85, -3.57, 9.7], [-2.87, -1.89, 12.12], [-2.51, -3.4, 11.38], [2.5, -2.04, 13.8], [2.47, -3.43, 11.38], [-2.5, -2.03, 13.8], [0.0, -1.17, 14.29], [-0.03, -4.32, 11.99], [1.56, -0.74, 0.02], [7.32, 0.85, 2.43], [7.32, -0.76, 0.01], [1.59, 0.87, 2.47], [1.95, -0.65, 1.69], [6.96, 0.66, 4.09], [6.93, -0.67, 1.67], [1.95, 0.72, 4.13], [4.45, 1.58, 4.59], [4.43, -1.66, 2.15], [-2.88, -9.07, -4.85], [3.0, -7.03, -2.35], [2.89, -9.02, -4.76], [-2.87, -7.4, -2.45], [-2.52, -8.92, -3.18], [2.51, -7.5, -0.69], [2.54, -8.85, -3.12], [-2.57, -7.55, -0.76], [-0.07, -6.88, -0.14], [0.01, -9.82, -2.7], [-2.88, -9.07, -0.01], [2.86, -7.41, 2.45], [2.85, -9.03, -0.02], [-2.86, -7.42, 2.43], [-2.51, -8.92, 1.66], [2.52, -7.55, 4.13], [2.52, -8.92, 1.69], [-2.49, -7.56, 4.1], [0.0, -6.64, 4.62], [0.0, -9.78, 2.19], [-2.87, -9.07, 4.86], [2.9, -7.41, 7.3], [2.88, -9.07, 4.87], [-2.89, -7.42, 7.28], [-2.51, -8.92, 6.52], [2.52, -7.56, 8.97], [2.52, -8.92, 6.54], [-2.55, -7.56, 8.94], [-0.03, -6.68, 9.44], [0.01, -9.8, 7.02], [1.48, -6.36, -4.89], [7.32, -4.68, -2.49], [7.34, -6.34, -4.87], [1.77, -4.8, -2.41], [1.67, -6.32, -3.24], [6.95, -4.85, -0.78], [7.01, -6.2, -3.19], [1.43, -4.77, -0.59], [3.34, -5.38, -1.93], [4.53, -7.3, -2.88], [1.47, -6.38, 0.08], [7.34, -4.72, 2.47], [7.31, -6.39, 0.01], [1.51, -4.7, 2.51], [1.87, -6.19, 1.75], [6.94, -4.83, 4.12], [6.94, -6.19, 1.68], [1.93, -4.8, 4.16], [4.43, -3.92, 4.58], [4.43, -7.03, 2.2], [1.58, -6.33, 4.89], [7.31, -4.67, 7.29], [7.32, -6.35, 4.87], [1.57, -4.66, 7.29], [1.96, -6.17, 6.56], [6.93, -4.82, 8.96], [6.97, -6.19, 6.54], [1.91, -4.81, 8.97], [4.42, -3.92, 9.46], [4.47, -7.07, 7.05], [1.53, -6.34, 9.69], [7.32, -4.66, 12.14], [7.3, -6.32, 9.71], [1.54, -4.67, 12.1], [1.91, -6.19, 11.37], [6.94, -4.81, 13.81], [6.95, -6.17, 11.39], [1.95, -4.79, 13.8], [4.42, -3.95, 14.31], [4.44, -7.02, 11.91], [6.0, -3.59, 4.86], [11.76, -1.9, 7.27], [11.76, -3.57, 4.84], [6.01, -1.93, 7.28], [6.36, -3.44, 6.53], [11.39, -2.05, 8.95], [11.4, -3.41, 6.52], [6.37, -2.08, 8.96], [8.88, -1.17, 9.45], [8.88, -4.29, 7.05], [1.58, -11.77, -4.82], [7.34, -10.19, -2.42], [7.32, -11.83, -4.85], [1.61, -10.07, -2.43], [1.94, -11.64, -3.15], [6.94, -10.32, -0.75], [6.97, -11.7, -3.18], [1.9, -10.27, -0.74], [4.42, -9.42, -0.26], [4.45, -12.55, -2.67], [1.55, -11.79, -0.01], [7.3, -10.16, 2.42], [7.31, -11.82, 0.0], [1.57, -10.14, 2.43], [1.9, -11.66, 1.68], [6.93, -10.31, 4.09], [6.92, -11.68, 1.67], [1.93, -10.29, 4.11], [4.45, -9.42, 4.62], [4.42, -12.58, 2.14], [1.56, -11.79, 4.85], [7.44, -10.16, 7.26], [7.3, -11.82, 4.82], [1.57, -10.15, 7.29], [1.93, -11.67, 6.53], [7.01, -10.32, 8.95], [6.98, -11.68, 6.51], [1.96, -10.32, 8.95], [4.47, -9.43, 9.4], [4.44, -12.57, 6.98], [5.98, -9.09, -0.01], [11.76, -7.42, 2.42], [11.75, -9.07, 0.01], [5.99, -7.43, 2.44], [6.35, -8.93, 1.67], [11.4, -7.54, 4.09], [11.38, -8.92, 1.68], [6.37, -7.57, 4.11], [8.88, -6.67, 4.57], [8.86, -9.82, 2.13], [6.02, -9.08, 4.87], [11.7, -7.43, 7.26], [11.71, -9.08, 4.84], [6.04, -7.44, 7.28], [6.42, -8.94, 6.54], [11.32, -7.55, 8.97], [11.3, -8.86, 6.48], [6.4, -7.57, 8.96], [8.89, -6.63, 9.47], [8.98, -9.82, 6.99], [6.0, -14.57, 0.0], [11.76, -12.89, 2.44], [11.77, -14.53, 0.0], [5.99, -12.91, 2.42], [6.36, -14.42, 1.68], [11.38, -13.04, 4.09], [11.4, -14.4, 1.67], [6.3, -13.05, 4.1], [8.82, -12.19, 4.39], [8.89, -15.3, 2.19]]}}, "run_times": ["r²SCAN relaxation of the crystal's own cell in VASP (10 atoms): 422 s on 16 vCPUs (Intel Xeon).", "r²SCAN relaxation in VASP (200 atoms): 617 s on 32 vCPUs (Intel Xeon).", "a leg of a r²SCAN trajectory in VASP, 15 runs (200 atoms): 799 to 3,723 s each on 32 vCPUs (AMD EPYC, Intel Xeon).", "r²SCAN relaxation after a trajectory, in VASP, 2 runs (200 atoms): 897 to 1,052 s each on 32 vCPUs (Intel Xeon).", "single points in VASP (r²SCAN, PBEsol, RPBE), 3 runs (200 atoms): 281 to 596 s each on 32 vCPUs (AMD EPYC, Intel Xeon).", "single point in VASP (r²SCAN), 4 runs (200 atoms): 379 to 1,645 s each on 32 vCPUs (AMD EPYC, Intel Xeon).", "single points in VASP (r²SCAN, HSE06), 3 runs (200 atoms): 1,454 to 2,563 s each on 32 vCPUs (AMD EPYC, Intel Xeon).", "r²SCAN single point in VASP, with Bader's charges by critic2 (200 atoms): 233 s on 32 vCPUs (AMD EPYC)."]}